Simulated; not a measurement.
{"formula": "Ti7Rh", "space_group": "Immm", "property": "magnetic moments under pressure", "method": {"name": "r²SCAN, from cells of slightly less and more volume with the shape and atoms relaxed, at 0 K", "program": "dft", "known_error": "In our tests of r²SCAN on three strongly magnetic metals, the net moment's fall with pressure was within 12% of the measured one in two of them, but three times too small in YFe₂, and in 29 crystals whose d ln m/d ln V was 1 or more, another meta-GGA found no magnetic order in half, and typically differed by a factor of two in the rest."}, "caution": "The crystal's structure or ground state is in some doubt; see the notes after the results.", "values": {"log_moment_slope_with_log_volume": 3.94, "hydrostatic_bulk_modulus_GPa": 129}, "structure": {"cell": {"a": 3.091, "b": 4.525, "c": 18.902}, "sites": [["Ti", "2a", 0, 0, 0], ["Ti", "4i", 0, 0, 0.2644], ["Ti", "4j", 0.5, 0, 0.1312], ["Ti", "4j", 0.5, 0, 0.3894], ["Rh", "2c", 0.5, 0.5, 0]], "relaxed_in": "r²SCAN", "starting_structure": "a calculated one from the Alexandria database"}, "ground_state": {"method": "r²SCAN", "program": "dft", "energy_above_hull_meV_per_atom": 48, "magnetic_order": "antiferromagnetic"}, "notes_on_the_results": {"notes": ["With 2% less and more volume (steps of 0.02 in ln V), and the shape and atoms relaxed, in the same magnetic order, the pressure changes by +2.68 and −2.50 GPa, which is a bulk modulus of 129 GPa. Each 1% of volume changes a by 0.33%, b by 0.34% and c by 0.33%.", "The integral of the spin density's size, which is 0.16 μB per atom, changes by −8.15% when squeezed and by +7.62% when stretched, so d ln m/d ln V is 3.94.", "The remaining notes are on the crystal's structure and ground state.", "Only some starts reach its moments, and DFT often gives such a metal moments that the real one lacks, so this one's may not be real."]}, "run_times": {"this_property": ["r²SCAN relaxation in a fixed cell, 9 runs (16 atoms, 360 k-points, spin-polarised): from 61 s (1 step) to 3.3 min (4 steps) on 16 vCPUs (AMD EPYC), summing to 16 min."]}}